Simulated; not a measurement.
{"series": "Capture at the (0/-1) level of B on a group-IV site, in several hosts", "what_changes": "the host", "about": "These values are gathered from the members' own records, and the series may have further members that aren't given here. A pair of members is compared in the methods that have both. The methods disagree on it if two put it in opposite orders, each by more than any stated margin, and it's otherwise too close to tell if one is within that margin. Signs are counted likewise. A percentage is null where the mean size is within the margin. Agreement between methods doesn't show that they're right.", "quantities": [{"quantity": "the level above the valence band, in eV", "methods_and_checks": ["DFT, in supercells of 120 to 224 sites, with the screened hybrid HSE06, r²SCAN with 1/ε∞ of exact exchange (DD-r²SCAN), the middle-range hybrid HISS and plain r²SCAN. Each has its own band edges and its own curves, along the line between the two charges' minima. A small v is a vacancy. HSE06's levels passed their lab check, missing 55 measured ones, mostly in Si, Ge and GaN, by 0.13 eV on average (10% of the gap), while HISS's and r²SCAN's failed it. HSE06's differences within a host missed by 0.14 eV, nearly their own mean size, its only three in oxides were about 0.4 eV too shallow, and no gate oxide or silicon nitride was checked."], "members": [{"member": "B_C in 3C-SiC", "note": "Its own record has further notes.", "HSE06": 0.67, "DD-r²SCAN": 0.82, "HISS": 0.9, "r²SCAN": 0.41}, {"member": "B_Si in 3C-SiC", "HSE06": 0.4, "HISS": 0.78}, {"member": "B_C in 4H-SiC", "note": "It lies on the quasi-cubic site of C.", "HSE06": 0.6, "DD-r²SCAN": 0.75, "HISS": 0.82, "r²SCAN": 0.35}, {"member": "B_Si in 4H-SiC", "note": "It lies on the hexagonal site of Si.", "HSE06": 0.3, "HISS": 0.67, "r²SCAN": 0.04}]}, {"quantity": "the mean of the two charges' relaxation energies, in eV", "methods_and_checks": ["DFT, in supercells of 120 to 224 sites, with the screened hybrid HSE06, r²SCAN with 1/ε∞ of exact exchange (DD-r²SCAN), the middle-range hybrid HISS and plain r²SCAN. Each has its own band edges and its own curves, along the line between the two charges' minima. A small v is a vacancy. These missed their lab check: 20 in HSE06, mostly in GaN, were too large by 0.17 eV on average (53% of their mean), as an offset and not a factor, though changes within a host were good to 28%."], "members": [{"member": "B_C in 3C-SiC", "note": "Its own record has further notes. r²SCAN's rests on an extended curve.", "HSE06": 0.39, "DD-r²SCAN": 0.4, "HISS": 0.5, "r²SCAN": 0.29}, {"member": "B_Si in 3C-SiC", "note": "HSE06's, DD-r²SCAN's, HISS's and r²SCAN's rest on an extended curve.", "HSE06": 0.91, "DD-r²SCAN": 0.99, "HISS": 1.21}, {"member": "B_C in 4H-SiC", "note": "It lies on the quasi-cubic site of C. r²SCAN's rests on an extended curve.", "HSE06": 0.38, "DD-r²SCAN": 0.39, "HISS": 0.49, "r²SCAN": 0.29}, {"member": "B_Si in 4H-SiC", "note": "It lies on the hexagonal site of Si. HSE06's, DD-r²SCAN's, HISS's and r²SCAN's rest on an extended curve.", "HSE06": 0.88, "DD-r²SCAN": 0.97, "HISS": 1.2}]}, {"quantity": "the classical barrier to capturing an electron, in eV, where the level is in the gap and the curves give one under 2.5", "methods_and_checks": ["DFT, in supercells of 120 to 224 sites, with the screened hybrid HSE06, r²SCAN with 1/ε∞ of exact exchange (DD-r²SCAN), the middle-range hybrid HISS and plain r²SCAN. Each has its own band edges and its own curves, along the line between the two charges' minima. A small v is a vacancy. These missed their lab check: half of 16 in HSE06 were 0.12 to 2.3 eV where the measured activation energy is under 0.09, so a high one doesn't show that the real capture is slow."], "members": [{"member": "B_C in 3C-SiC", "note": "Its own record has further notes."}, {"member": "B_Si in 3C-SiC"}, {"member": "B_C in 4H-SiC", "note": "It lies on the quasi-cubic site of C."}, {"member": "B_Si in 4H-SiC", "note": "It lies on the hexagonal site of Si."}]}, {"quantity": "the classical barrier to capturing a hole, in eV, where the level is in the gap and the curves give one under 2.5", "methods_and_checks": ["DFT, in supercells of 120 to 224 sites, with the screened hybrid HSE06, r²SCAN with 1/ε∞ of exact exchange (DD-r²SCAN), the middle-range hybrid HISS and plain r²SCAN. Each has its own band edges and its own curves, along the line between the two charges' minima. A small v is a vacancy. These missed their lab check: half of 16 in HSE06 were 0.12 to 2.3 eV where the measured activation energy is under 0.09, so a high one doesn't show that the real capture is slow."], "members": [{"member": "B_C in 3C-SiC", "note": "Its own record has further notes. HSE06's, DD-r²SCAN's, HISS's and r²SCAN's rest on an extended curve.", "HSE06": 0.08, "r²SCAN": 0.03}, {"member": "B_Si in 3C-SiC", "note": "HSE06's, DD-r²SCAN's, HISS's and r²SCAN's rest on an extended curve.", "HSE06": 0.04, "DD-r²SCAN": 0.01, "HISS": 0.03}, {"member": "B_C in 4H-SiC", "note": "It lies on the quasi-cubic site of C. HSE06's, DD-r²SCAN's, HISS's and r²SCAN's rest on an extended curve.", "HSE06": 0.08, "r²SCAN": 0.01}, {"member": "B_Si in 4H-SiC", "note": "It lies on the hexagonal site of Si. HSE06's, DD-r²SCAN's, HISS's and r²SCAN's rest on an extended curve.", "HSE06": 0.05, "DD-r²SCAN": 0.02, "HISS": 0.05, "r²SCAN": 0.06}]}]}